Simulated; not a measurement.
{"material": "amorphous P₀.₉Sc₀.₁O₂.₄ on 4H-SiC", "family": "amorphous insulators on GaN and silicon carbide", "design": {"channel": "4H-SiC", "host": "P", "guest": "Sc", "share": 0.1, "nitrogen": 0}, "what": "one periodic stack of amorphous P₀.₉Sc₀.₁O₂.₄ and 4H-SiC(0001), with two interfaces", "formula": "Sc3C120H24O84P27Si120", "method": "Quenched from the melt with the learned potential PET-MAD, and partly relaxed in r²SCAN with the channel's inner planes held. The barriers use this stack's line-up, HSE06 edges for the channel, and dielectric-dependent PBE0 edges for the vibrating glass. The channel is two mirrored halves, whose backs are capped with hydrogen and face each other across a gap.", "check_against_measurements": {"summary": "Barriers for holes were compared with 18 photoemission values from three groups, mostly of simple oxides on GaN. A change of insulator within one group's values was 0.63 eV off, against 1.03 eV for predicting no change, but among the metal oxides alone it was hardly better than predicting no change. Barriers for electrons failed the same check (1.6 eV off, no better than no change), and oxynitrides, the interface's own dipole and the other properties are unchecked.", "properties": {"barrier for holes": {"bar": "missed, with an error in a change of 0.63 eV, where 0.5 was allowed and predicting no change gives 1.03", "least_change_taken_as_resolved": "0.65 eV"}}, "failed": {"barrier for electrons": "an error in a change of 1.63 eV, against a bar of 0.50 and 1.60 for predicting no change"}}, "known_limit": "Against 12 measured cases on GaN and SiC, ten of this method's conduction edges were within about 0.8 eV, as often high as low. MgO's was about 3 eV too low, and that of an oxide of Al and Ti 1.5 eV too high. So a change in the barrier for electrons between insulators was no better than predicting none.", "caveats": ["By our own rule, a cell is partly crystallised if its cations' strongest Bragg peak is over half a perfect crystal's. Glassy ones have 0.15 to 0.4 of it, and some lie between.", "The hybrid's gaps of these glasses can miss those of real films by about 2 eV either way. Silica's is 9.9 eV against a measured 8.9 (Afanas'ev and Stesmans, 2000), and MgO's barriers on GaN are 2.3 eV for holes and 0.1 for electrons, against a measured 1.2 and 2.8 (Supardan and colleagues, 2019)."], "quench_ps": 14.1, "partly_crystallised": false, "strongest_bragg_peak_of_the_cations": 0.275, "barriers_ev": {"electrons": 4.166, "holes": 1.813}, "r2scan_gap_at_one_k_point_ev": 2.411, "largest_force_left_ev_angstrom": 0.459, "structure_from_learned_potential": {"lattice_angstrom": [[9.228, 5.328, 0.0], [-9.228, 5.328, 0.0], [0.0, 0.0, 47.134]], "sites_fractional": [["Si", 0.0034, 0.5, 0.5827], ["Si", 0.165, 0.8354, 0.5814], ["Si", 0.001, 0.9991, 0.5782], ["Si", 0.1659, 0.3293, 0.5782], ["Si", 0.3358, 0.6708, 0.5851], ["Si", 0.3327, 0.1652, 0.5789], ["Si", 0.4905, 0.4941, 0.5813], ["Si", 0.6715, 0.8352, 0.5831], ["Si", 0.502, 0.999, 0.5821], ["Si", 0.6669, 0.3465, 0.5843], ["Si", 0.8403, 0.6716, 0.5794], ["Si", 0.8342, 0.1679, 0.5813], ["C", 0.1675, 0.6687, 0.5698], ["C", 0.3344, 0.9988, 0.5687], ["C", 0.1674, 0.1647, 0.5656], ["C", 0.3308, 0.5021, 0.568], ["C", 0.5031, 0.8339, 0.569], ["C", 0.4995, 0.3337, 0.5678], ["C", 0.6644, 0.6624, 0.5699], ["C", 0.8347, 0.0027, 0.5676], ["C", 0.6673, 0.1732, 0.5706], ["C", 0.8367, 0.5013, 0.569], ["C", 0.0025, 0.8352, 0.5653], ["C", 0.0005, 0.3337, 0.5682], ["Si", 0.1668, 0.667, 0.5288], ["Si", 0.3333, 0.9992, 0.528], ["Si", 0.1667, 0.1661, 0.5265], ["Si", 0.3333, 0.5014, 0.528], ["Si", 0.5004, 0.8331, 0.5288], ["Si", 0.5006, 0.3338, 0.5278], ["Si", 0.6655, 0.6656, 0.5286], ["Si", 0.8329, 0.0005, 0.5278], ["Si", 0.6666, 0.1682, 0.529], ["Si", 0.8338, 0.4997, 0.5284], ["Si", 0.0007, 0.8334, 0.5266], ["Si", 0.9999, 0.3336, 0.5278], ["C", 0.1667, 0.5, 0.5148], ["C", 0.3333, 0.8333, 0.5148], ["C", 0.1667, 1.0, 0.5148], ["C", 0.3333, 0.3333, 0.5148], ["C", 0.5, 0.6667, 0.5148], ["C", 0.5, 0.1667, 0.5148], ["C", 0.6667, 0.5, 0.5148], ["C", 0.8333, 0.8333, 0.5148], ["C", 0.6667, 1.0, 0.5148], ["C", 0.8333, 0.3333, 0.5148], ["C", 0.0, 0.6667, 0.5148], ["C", 0.0, 0.1667, 0.5148], ["Si", 0.1667, 0.5, 0.4746], ["Si", 0.3333, 0.8333, 0.4746], ["Si", 0.1667, 1.0, 0.4746], ["Si", 0.3333, 0.3333, 0.4746], ["Si", 0.5, 0.6667, 0.4746], ["Si", 0.5, 0.1667, 0.4746], ["Si", 0.6667, 0.5, 0.4746], ["Si", 0.8333, 0.8333, 0.4746], ["Si", 0.6667, 1.0, 0.4746], ["Si", 0.8333, 0.3333, 0.4746], ["Si", 0.0, 0.6667, 0.4746], ["Si", 0.0, 0.1667, 0.4746], ["C", 0.1667, 0.6667, 0.4612], ["C", 0.3333, 0.0, 0.4612], ["C", 0.1667, 0.1667, 0.4612], ["C", 0.3333, 0.5, 0.4612], ["C", 0.5, 0.8333, 0.4612], ["C", 0.5, 0.3333, 0.4612], ["C", 0.6667, 0.6667, 0.4612], ["C", 0.8333, 0.0, 0.4612], ["C", 0.6667, 0.1667, 0.4612], ["C", 0.8333, 0.5, 0.4612], ["C", 0.0, 0.8333, 0.4612], ["C", 0.0, 0.3333, 0.4612], ["Si", 0.1667, 0.6667, 0.4211], ["Si", 0.3333, 0.0, 0.4211], ["Si", 0.1667, 0.1667, 0.4211], ["Si", 0.3333, 0.5, 0.4211], ["Si", 0.5, 0.8333, 0.4211], ["Si", 0.5, 0.3333, 0.4211], ["Si", 0.6667, 0.6667, 0.4211], ["Si", 0.8333, 0.0, 0.4211], ["Si", 0.6667, 0.1667, 0.4211], ["Si", 0.8333, 0.5, 0.4211], ["Si", 0.0, 0.8333, 0.4211], ["Si", 0.0, 0.3333, 0.4211], ["C", 1.0, 0.5, 0.4079], ["C", 0.1667, 0.8333, 0.4079], ["C", 0.0, 0.0, 0.4079], ["C", 0.1667, 0.3333, 0.4079], ["C", 0.3333, 0.6667, 0.4079], ["C", 0.3333, 0.1667, 0.4079], ["C", 0.5, 0.5, 0.4079], ["C", 0.6667, 0.8333, 0.4079], ["C", 0.5, 1.0, 0.4079], ["C", 0.6667, 0.3333, 0.4079], ["C", 0.8333, 0.6667, 0.4079], ["C", 0.8333, 0.1667, 0.4079], ["Si", 1.0, 0.5, 0.3677], ["Si", 0.1667, 0.8333, 0.3677], ["Si", 0.0, 0.0, 0.3677], ["Si", 0.1667, 0.3333, 0.3677], ["Si", 0.3333, 0.6667, 0.3677], ["Si", 0.3333, 0.1667, 0.3677], ["Si", 0.5, 0.5, 0.3677], ["Si", 0.6667, 0.8333, 0.3677], ["Si", 0.5, 1.0, 0.3677], ["Si", 0.6667, 0.3333, 0.3677], ["Si", 0.8333, 0.6667, 0.3677], ["Si", 0.8333, 0.1667, 0.3677], ["C", 0.1667, 0.6667, 0.3544], ["C", 0.3333, 0.0, 0.3544], ["C", 0.1667, 0.1667, 0.3544], ["C", 0.3333, 0.5, 0.3544], ["C", 0.5, 0.8333, 0.3544], ["C", 0.5, 0.3333, 0.3544], ["C", 0.6667, 0.6667, 0.3544], ["C", 0.8333, 0.0, 0.3544], ["C", 0.6667, 0.1667, 0.3544], ["C", 0.8333, 0.5, 0.3544], ["C", 0.0, 0.8333, 0.3544], ["C", 0.0, 0.3333, 0.3544], ["H", 0.1667, 0.6667, 0.3317], ["H", 0.3333, 0.0, 0.3317], ["H", 0.1667, 0.1667, 0.3317], ["H", 0.3333, 0.5, 0.3317], ["H", 0.5, 0.8333, 0.3317], ["H", 0.5, 0.3333, 0.3317], ["H", 0.6667, 0.6667, 0.3317], ["H", 0.8333, 0.0, 0.3317], ["H", 0.6667, 0.1667, 0.3317], ["H", 0.8333, 0.5, 0.3317], ["H", 0.0, 0.8333, 0.3317], ["H", 0.0, 0.3333, 0.3317], ["Si", 0.9953, 0.5035, 0.0004], ["Si", 0.168, 0.8342, 0.9976], ["Si", 0.996, 0.9889, 0.0013], ["Si", 0.1559, 0.3227, 0.998], ["Si", 0.3267, 0.6636, 0.9991], ["Si", 0.3353, 0.1647, 0.9976], ["Si", 0.5043, 0.5036, 0.997], ["Si", 0.6734, 0.8399, 0.0004], ["Si", 0.5025, 0.0021, 0.0014], ["Si", 0.6688, 0.3363, 0.0024], ["Si", 0.8348, 0.6655, 0.0034], ["Si", 0.835, 0.1709, 0.0018], ["C", 0.1648, 0.6654, 0.013], ["C", 0.3361, 0.0023, 0.0128], ["C", 0.1659, 0.1617, 0.0113], ["C", 0.3294, 0.495, 0.0101], ["C", 0.4991, 0.8305, 0.0119], ["C", 0.4985, 0.3337, 0.0121], ["C", 0.6675, 0.67, 0.0132], ["C", 0.8367, 0.0042, 0.0143], ["C", 0.6681, 0.1683, 0.0143], ["C", 0.8327, 0.4993, 0.0161], ["C", 0.0014, 0.8302, 0.0149], ["C", 0.0009, 0.3375, 0.0131], ["Si", 0.1661, 0.6665, 0.0531], ["Si", 0.3335, 0.0008, 0.053], ["Si", 0.1671, 0.1659, 0.0527], ["Si", 0.3321, 0.4987, 0.0522], ["Si", 0.4993, 0.8321, 0.0531], ["Si", 0.499, 0.3332, 0.0529], ["Si", 0.6664, 0.6672, 0.0534], ["Si", 0.834, 0.0005, 0.054], ["Si", 0.6668, 0.1671, 0.0541], ["Si", 0.8337, 0.5, 0.0548], ["Si", 0.0008, 0.8329, 0.054], ["Si", 0.0009, 0.3348, 0.0535], ["C", 0.1667, 0.5, 0.0667], ["C", 0.3333, 0.8333, 0.0667], ["C", 0.1667, 1.0, 0.0667], ["C", 0.3333, 0.3333, 0.0667], ["C", 0.5, 0.6667, 0.0667], ["C", 0.5, 0.1667, 0.0667], ["C", 0.6667, 0.5, 0.0667], ["C", 0.8333, 0.8333, 0.0667], ["C", 0.6667, 1.0, 0.0667], ["C", 0.8333, 0.3333, 0.0667], ["C", 0.0, 0.6667, 0.0667], ["C", 0.0, 0.1667, 0.0667], ["Si", 0.1667, 0.5, 0.1068], ["Si", 0.3333, 0.8333, 0.1068], ["Si", 0.1667, 1.0, 0.1068], ["Si", 0.3333, 0.3333, 0.1068], ["Si", 0.5, 0.6667, 0.1068], ["Si", 0.5, 0.1667, 0.1068], ["Si", 0.6667, 0.5, 0.1068], ["Si", 0.8333, 0.8333, 0.1068], ["Si", 0.6667, 1.0, 0.1068], ["Si", 0.8333, 0.3333, 0.1068], ["Si", 0.0, 0.6667, 0.1068], ["Si", 0.0, 0.1667, 0.1068], ["C", 0.1667, 0.6667, 0.1202], ["C", 0.3333, 0.0, 0.1202], ["C", 0.1667, 0.1667, 0.1202], ["C", 0.3333, 0.5, 0.1202], ["C", 0.5, 0.8333, 0.1202], ["C", 0.5, 0.3333, 0.1202], ["C", 0.6667, 0.6667, 0.1202], ["C", 0.8333, 0.0, 0.1202], ["C", 0.6667, 0.1667, 0.1202], ["C", 0.8333, 0.5, 0.1202], ["C", 0.0, 0.8333, 0.1202], ["C", 0.0, 0.3333, 0.1202], ["Si", 0.1667, 0.6667, 0.1603], ["Si", 0.3333, 0.0, 0.1603], ["Si", 0.1667, 0.1667, 0.1603], ["Si", 0.3333, 0.5, 0.1603], ["Si", 0.5, 0.8333, 0.1603], ["Si", 0.5, 0.3333, 0.1603], ["Si", 0.6667, 0.6667, 0.1603], ["Si", 0.8333, 0.0, 0.1603], ["Si", 0.6667, 0.1667, 0.1603], ["Si", 0.8333, 0.5, 0.1603], ["Si", 0.0, 0.8333, 0.1603], ["Si", 0.0, 0.3333, 0.1603], ["C", 1.0, 0.5, 0.1735], ["C", 0.1667, 0.8333, 0.1735], ["C", 0.0, 0.0, 0.1735], ["C", 0.1667, 0.3333, 0.1735], ["C", 0.3333, 0.6667, 0.1735], ["C", 0.3333, 0.1667, 0.1735], ["C", 0.5, 0.5, 0.1735], ["C", 0.6667, 0.8333, 0.1735], ["C", 0.5, 1.0, 0.1735], ["C", 0.6667, 0.3333, 0.1735], ["C", 0.8333, 0.6667, 0.1735], ["C", 0.8333, 0.1667, 0.1735], ["Si", 1.0, 0.5, 0.2137], ["Si", 0.1667, 0.8333, 0.2137], ["Si", 0.0, 0.0, 0.2137], ["Si", 0.1667, 0.3333, 0.2137], ["Si", 0.3333, 0.6667, 0.2137], ["Si", 0.3333, 0.1667, 0.2137], ["Si", 0.5, 0.5, 0.2137], ["Si", 0.6667, 0.8333, 0.2137], ["Si", 0.5, 1.0, 0.2137], ["Si", 0.6667, 0.3333, 0.2137], ["Si", 0.8333, 0.6667, 0.2137], ["Si", 0.8333, 0.1667, 0.2137], ["C", 0.1667, 0.6667, 0.2271], ["C", 0.3333, 0.0, 0.2271], ["C", 0.1667, 0.1667, 0.2271], ["C", 0.3333, 0.5, 0.2271], ["C", 0.5, 0.8333, 0.2271], ["C", 0.5, 0.3333, 0.2271], ["C", 0.6667, 0.6667, 0.2271], ["C", 0.8333, 0.0, 0.2271], ["C", 0.6667, 0.1667, 0.2271], ["C", 0.8333, 0.5, 0.2271], ["C", 0.0, 0.8333, 0.2271], ["C", 0.0, 0.3333, 0.2271], ["H", 0.1667, 0.6667, 0.2498], ["H", 0.3333, 0.0, 0.2498], ["H", 0.1667, 0.1667, 0.2498], ["H", 0.3333, 0.5, 0.2498], ["H", 0.5, 0.8333, 0.2498], ["H", 0.5, 0.3333, 0.2498], ["H", 0.6667, 0.6667, 0.2498], ["H", 0.8333, 0.0, 0.2498], ["H", 0.6667, 0.1667, 0.2498], ["H", 0.8333, 0.5, 0.2498], ["H", 0.0, 0.8333, 0.2498], ["H", 0.0, 0.3333, 0.2498], ["O", 0.8436, 0.1873, 0.967], ["O", 0.8788, 0.5768, 0.8228], ["O", 0.4357, 0.4468, 0.6158], ["O", 0.9887, 0.3547, 0.75], ["P", 0.8398, 0.9125, 0.9458], ["O", 0.2863, 0.2832, 0.658], ["O", 0.9201, 0.1534, 0.7864], ["O", 0.1772, 0.4509, 0.6506], ["P", 0.5412, 0.0218, 0.9347], ["P", 0.3039, 0.3032, 0.6262], ["P", 0.2651, 0.708, 0.8806], ["O", 0.429, 0.3417, 0.821], ["O", 0.3836, 0.3208, 0.7086], ["P", 0.5135, 0.6803, 0.8594], ["P", 0.8868, 0.2592, 0.7757], ["O", 0.3778, 0.5597, 0.8411], ["O", 0.9832, 0.5603, 0.7254], ["O", 0.7025, 0.8491, 0.6159], ["O", 0.1497, 0.9994, 0.8629], ["O", 0.4276, 0.0754, 0.8718], ["O", 0.8138, 0.4897, 0.6624], ["O", 0.7059, 0.8771, 0.9658], ["O", 0.9188, 0.324, 0.6606], ["O", 0.6761, 0.6147, 0.6445], ["P", 0.0508, 0.4764, 0.6487], ["O", 0.5366, 0.0198, 0.9675], ["O", 0.1801, 0.5035, 0.7137], ["O", 0.3976, 0.6279, 0.7788], ["O", 0.9985, 0.483, 0.6174], ["O", 0.2391, 0.6312, 0.9113], ["O", 0.6932, 0.3605, 0.9676], ["O", 0.4346, 0.5387, 0.6755], ["P", 0.273, 0.0095, 0.8777], ["O", 0.848, 0.18, 0.616], ["O", 0.1017, 0.6173, 0.6639], ["O", 0.4221, 0.7604, 0.7054], ["O", 0.4964, 0.999, 0.6163], ["O", 0.4268, 0.1288, 0.7904], ["O", 0.9604, 0.503, 0.9649], ["P", 0.8239, 0.1673, 0.6489], ["O", 0.1673, 0.6141, 0.762], ["O", 0.9634, 0.8475, 0.6575], ["P", 0.4179, 0.3913, 0.6811], ["P", 0.6681, 0.208, 0.7326], ["O", 0.657, 0.3566, 0.7997], ["O", 0.3967, 0.8706, 0.9287], ["O", 0.7917, 0.7927, 0.9254], ["O", 0.3922, 0.9779, 0.6651], ["O", 0.1232, 0.3298, 0.8465], ["O", 0.5413, 0.8584, 0.6552], ["O", 0.8877, 0.7021, 0.613], ["O", 0.5945, 0.8369, 0.7491], ["O", 0.2581, 0.0578, 0.9125], ["O", 0.3378, 0.1664, 0.962], ["P", 0.82, 0.5033, 0.9536], ["O", 0.6498, 0.6634, 0.7822], ["O", 0.8299, 0.6394, 0.9688], ["O", 0.3152, 0.7984, 0.8002], ["P", 0.2092, 0.481, 0.8398], ["O", 0.0101, 0.9811, 0.6128], ["P", 0.5521, 0.684, 0.7642], ["P", 0.386, 0.1493, 0.7578], ["O", 0.2175, 0.8179, 0.8827], ["O", 0.1824, 0.5216, 0.8086], ["O", 0.4574, 0.3217, 0.7654], ["O", 0.3027, 0.6588, 0.9637], ["O", 0.6653, 0.1343, 0.6536], ["O", 0.8539, 0.0574, 0.6611], ["O", 0.9641, 0.9428, 0.9673], ["P", 0.8219, 0.4757, 0.7997], ["O", 0.5089, 0.6089, 0.7336], ["O", 0.7091, 0.1439, 0.71], ["O", 0.661, 0.3902, 0.6179], ["O", 0.5376, 0.5968, 0.8825], ["O", 0.6819, 0.8096, 0.6991], ["O", 0.5014, 0.1363, 0.7381], ["P", 0.3653, 0.7114, 0.9339], ["O", 0.7179, 0.3745, 0.7286], ["O", 0.2395, 0.0594, 0.7483], ["O", 0.3229, 0.1777, 0.6142], ["O", 0.4391, 0.3318, 0.9191], ["P", 0.0897, 0.5079, 0.7362], ["O", 0.4906, 0.693, 0.9286], ["Sc", 0.5913, 0.5654, 0.9225], ["O", 0.7283, 0.1996, 0.7629], ["P", 0.8311, 0.5387, 0.7356], ["O", 0.1483, 0.8515, 0.6169], ["O", 0.8938, 0.375, 0.7978], ["O", 0.3365, 0.6752, 0.6185], ["P", 0.0051, 0.8454, 0.6279], ["O", 0.5422, 0.3723, 0.6655], ["P", 0.5513, 0.7606, 0.7174], ["Sc", 0.7341, 0.8241, 0.657], ["O", 0.1669, 0.2926, 0.6127], ["O", 0.9162, 0.0679, 0.9317], ["P", 0.4883, 0.2972, 0.7982], ["O", 0.8495, 0.5459, 0.769], ["O", 0.7797, 0.5097, 0.9239], ["O", 0.7948, 0.6403, 0.7234], ["O", 0.6276, 0.7854, 0.8415], ["P", 0.687, 0.4797, 0.6485], ["P", 0.5126, 0.9828, 0.6495], ["P", 0.3822, 0.1818, 0.9297], ["O", 0.9863, 0.3287, 0.9221], ["P", 0.9666, 0.2267, 0.9441], ["O", 0.6663, 0.0352, 0.9201], ["P", 0.2744, 0.658, 0.7885], ["Sc", 0.3271, 0.6564, 0.6651], ["O", 0.4256, 0.7627, 0.8736], ["O", 0.1702, 0.5842, 0.8597], ["O", 0.51, 0.1468, 0.9278], ["O", 0.5246, 0.517, 0.9636], ["O", 0.1086, 0.2782, 0.9637], ["O", 0.1729, 0.8405, 0.9649]]}, "structure_after_r2scan": {"lattice_angstrom": [[9.228, 5.328, 0.0], [-9.228, 5.328, 0.0], [0.0, 0.0, 47.134]], "sites_fractional": [["Si", 0.0019, 0.4979, 0.583], ["Si", 0.1638, 0.8334, 0.5814], ["Si", 0.0, 0.9976, 0.5783], ["Si", 0.1644, 0.3273, 0.578], ["Si", 0.3346, 0.6684, 0.5847], ["Si", 0.3321, 0.1635, 0.5784], ["Si", 0.4895, 0.4922, 0.5812], ["Si", 0.6703, 0.8331, 0.5834], ["Si", 0.5012, 0.9971, 0.5824], ["Si", 0.6657, 0.3445, 0.584], ["Si", 0.8385, 0.6696, 0.5795], ["Si", 0.8325, 0.1657, 0.5817], ["C", 0.1662, 0.6667, 0.57], ["C", 0.3338, 0.9969, 0.5688], ["C", 0.1662, 0.1628, 0.5654], ["C", 0.3298, 0.5002, 0.5679], ["C", 0.5022, 0.8324, 0.5691], ["C", 0.4989, 0.3323, 0.5675], ["C", 0.6633, 0.6608, 0.5698], ["C", 0.8336, 0.0011, 0.5679], ["C", 0.666, 0.1713, 0.5706], ["C", 0.8361, 0.4999, 0.569], ["C", 0.0014, 0.8336, 0.5654], ["C", 0.9988, 0.3317, 0.5684], ["Si", 0.1665, 0.6666, 0.529], ["Si", 0.3332, 0.9987, 0.5281], ["Si", 0.1664, 0.1656, 0.5266], ["Si", 0.3332, 0.5011, 0.5281], ["Si", 0.5004, 0.8329, 0.529], ["Si", 0.5005, 0.3336, 0.5278], ["Si", 0.6651, 0.6652, 0.5287], ["Si", 0.8328, 0.0002, 0.528], ["Si", 0.6664, 0.1679, 0.5291], ["Si", 0.8339, 0.4995, 0.5285], ["Si", 0.0006, 0.8332, 0.5268], ["Si", 0.9996, 0.3332, 0.528], ["C", 0.1667, 0.5, 0.5148], ["C", 0.3333, 0.8333, 0.5148], ["C", 0.1667, 1.0, 0.5148], ["C", 0.3333, 0.3333, 0.5148], ["C", 0.5, 0.6667, 0.5148], ["C", 0.5, 0.1667, 0.5148], ["C", 0.6667, 0.5, 0.5148], ["C", 0.8333, 0.8333, 0.5148], ["C", 0.6667, 1.0, 0.5148], ["C", 0.8333, 0.3333, 0.5148], ["C", 0.0, 0.6667, 0.5148], ["C", 0.0, 0.1667, 0.5148], ["Si", 0.1667, 0.5, 0.4746], ["Si", 0.3333, 0.8333, 0.4746], ["Si", 0.1667, 1.0, 0.4746], ["Si", 0.3333, 0.3333, 0.4746], ["Si", 0.5, 0.6667, 0.4746], ["Si", 0.5, 0.1667, 0.4746], ["Si", 0.6667, 0.5, 0.4746], ["Si", 0.8333, 0.8333, 0.4746], ["Si", 0.6667, 1.0, 0.4746], ["Si", 0.8333, 0.3333, 0.4746], ["Si", 0.0, 0.6667, 0.4746], ["Si", 0.0, 0.1667, 0.4746], ["C", 0.1667, 0.6667, 0.4612], ["C", 0.3333, 0.0, 0.4612], ["C", 0.1667, 0.1667, 0.4612], ["C", 0.3333, 0.5, 0.4612], ["C", 0.5, 0.8333, 0.4612], ["C", 0.5, 0.3333, 0.4612], ["C", 0.6667, 0.6667, 0.4612], ["C", 0.8333, 0.0, 0.4612], ["C", 0.6667, 0.1667, 0.4612], ["C", 0.8333, 0.5, 0.4612], ["C", 0.0, 0.8333, 0.4612], ["C", 0.0, 0.3333, 0.4612], ["Si", 0.1667, 0.6667, 0.4211], ["Si", 0.3333, 0.0, 0.4211], ["Si", 0.1667, 0.1667, 0.4211], ["Si", 0.3333, 0.5, 0.4211], ["Si", 0.5, 0.8333, 0.4211], ["Si", 0.5, 0.3333, 0.4211], ["Si", 0.6667, 0.6667, 0.4211], ["Si", 0.8333, 0.0, 0.4211], ["Si", 0.6667, 0.1667, 0.4211], ["Si", 0.8333, 0.5, 0.4211], ["Si", 0.0, 0.8333, 0.4211], ["Si", 0.0, 0.3333, 0.4211], ["C", 1.0, 0.5, 0.4079], ["C", 0.1667, 0.8333, 0.4079], ["C", 0.0, 0.0, 0.4079], ["C", 0.1667, 0.3333, 0.4079], ["C", 0.3333, 0.6667, 0.4079], ["C", 0.3333, 0.1667, 0.4079], ["C", 0.5, 0.5, 0.4079], ["C", 0.6667, 0.8333, 0.4079], ["C", 0.5, 1.0, 0.4079], ["C", 0.6667, 0.3333, 0.4079], ["C", 0.8333, 0.6667, 0.4079], ["C", 0.8333, 0.1667, 0.4079], ["Si", 1.0, 0.5, 0.3677], ["Si", 0.1667, 0.8333, 0.3677], ["Si", 0.0, 0.0, 0.3677], ["Si", 0.1667, 0.3333, 0.3677], ["Si", 0.3333, 0.6667, 0.3677], ["Si", 0.3333, 0.1667, 0.3677], ["Si", 0.5, 0.5, 0.3677], ["Si", 0.6667, 0.8333, 0.3677], ["Si", 0.5, 1.0, 0.3677], ["Si", 0.6667, 0.3333, 0.3677], ["Si", 0.8333, 0.6667, 0.3677], ["Si", 0.8333, 0.1667, 0.3677], ["C", 0.1667, 0.6667, 0.3544], ["C", 0.3333, 0.0, 0.3544], ["C", 0.1667, 0.1667, 0.3544], ["C", 0.3333, 0.5, 0.3544], ["C", 0.5, 0.8333, 0.3544], ["C", 0.5, 0.3333, 0.3544], ["C", 0.6667, 0.6667, 0.3544], ["C", 0.8333, 0.0, 0.3544], ["C", 0.6667, 0.1667, 0.3544], ["C", 0.8333, 0.5, 0.3544], ["C", 0.0, 0.8333, 0.3544], ["C", 0.0, 0.3333, 0.3544], ["H", 0.1667, 0.6667, 0.3317], ["H", 0.3333, 0.0, 0.3317], ["H", 0.1667, 0.1667, 0.3317], ["H", 0.3333, 0.5, 0.3317], ["H", 0.5, 0.8333, 0.3317], ["H", 0.5, 0.3333, 0.3317], ["H", 0.6667, 0.6667, 0.3317], ["H", 0.8333, 0.0, 0.3317], ["H", 0.6667, 0.1667, 0.3317], ["H", 0.8333, 0.5, 0.3317], ["H", 0.0, 0.8333, 0.3317], ["H", 0.0, 0.3333, 0.3317], ["Si", 0.9953, 0.5036, 0.0004], ["Si", 0.1687, 0.8365, 0.9977], ["Si", 0.9953, 0.9895, 0.0014], ["Si", 0.1552, 0.3228, 0.9981], ["Si", 0.3263, 0.663, 0.9984], ["Si", 0.335, 0.1669, 0.9994], ["Si", 0.5047, 0.5048, 0.9972], ["Si", 0.6721, 0.8401, 0.0004], ["Si", 0.4995, 0.0029, 0.0008], ["Si", 0.6679, 0.3363, 0.0023], ["Si", 0.8343, 0.6656, 0.0033], ["Si", 0.8339, 0.1707, 0.0018], ["C", 0.1652, 0.6663, 0.0126], ["C", 0.3353, 0.0032, 0.0134], ["C", 0.1646, 0.1623, 0.0118], ["C", 0.329, 0.495, 0.01], ["C", 0.4981, 0.8317, 0.0113], ["C", 0.4993, 0.3353, 0.0126], ["C", 0.6677, 0.6712, 0.0133], ["C", 0.8357, 0.0043, 0.0143], ["C", 0.6666, 0.1675, 0.0139], ["C", 0.8323, 0.4994, 0.016], ["C", 0.0009, 0.8306, 0.0147], ["C", 0.0002, 0.3374, 0.0132], ["Si", 0.166, 0.6664, 0.0528], ["Si", 0.3335, 0.0007, 0.0531], ["Si", 0.1666, 0.1657, 0.0529], ["Si", 0.3319, 0.4984, 0.052], ["Si", 0.499, 0.8323, 0.0528], ["Si", 0.4996, 0.3336, 0.053], ["Si", 0.6666, 0.6676, 0.0533], ["Si", 0.8339, 0.0005, 0.0539], ["Si", 0.6665, 0.1669, 0.0538], ["Si", 0.8336, 0.4999, 0.0547], ["Si", 0.0007, 0.8328, 0.0539], ["Si", 0.0008, 0.3349, 0.0534], ["C", 0.1667, 0.5, 0.0667], ["C", 0.3333, 0.8333, 0.0667], ["C", 0.1667, 1.0, 0.0667], ["C", 0.3333, 0.3333, 0.0667], ["C", 0.5, 0.6667, 0.0667], ["C", 0.5, 0.1667, 0.0667], ["C", 0.6667, 0.5, 0.0667], ["C", 0.8333, 0.8333, 0.0667], ["C", 0.6667, 1.0, 0.0667], ["C", 0.8333, 0.3333, 0.0667], ["C", 0.0, 0.6667, 0.0667], ["C", 0.0, 0.1667, 0.0667], ["Si", 0.1667, 0.5, 0.1068], ["Si", 0.3333, 0.8333, 0.1068], ["Si", 0.1667, 1.0, 0.1068], ["Si", 0.3333, 0.3333, 0.1068], ["Si", 0.5, 0.6667, 0.1068], ["Si", 0.5, 0.1667, 0.1068], ["Si", 0.6667, 0.5, 0.1068], ["Si", 0.8333, 0.8333, 0.1068], ["Si", 0.6667, 1.0, 0.1068], ["Si", 0.8333, 0.3333, 0.1068], ["Si", 0.0, 0.6667, 0.1068], ["Si", 0.0, 0.1667, 0.1068], ["C", 0.1667, 0.6667, 0.1202], ["C", 0.3333, 0.0, 0.1202], ["C", 0.1667, 0.1667, 0.1202], ["C", 0.3333, 0.5, 0.1202], ["C", 0.5, 0.8333, 0.1202], ["C", 0.5, 0.3333, 0.1202], ["C", 0.6667, 0.6667, 0.1202], ["C", 0.8333, 0.0, 0.1202], ["C", 0.6667, 0.1667, 0.1202], ["C", 0.8333, 0.5, 0.1202], ["C", 0.0, 0.8333, 0.1202], ["C", 0.0, 0.3333, 0.1202], ["Si", 0.1667, 0.6667, 0.1603], ["Si", 0.3333, 0.0, 0.1603], ["Si", 0.1667, 0.1667, 0.1603], ["Si", 0.3333, 0.5, 0.1603], ["Si", 0.5, 0.8333, 0.1603], ["Si", 0.5, 0.3333, 0.1603], ["Si", 0.6667, 0.6667, 0.1603], ["Si", 0.8333, 0.0, 0.1603], ["Si", 0.6667, 0.1667, 0.1603], ["Si", 0.8333, 0.5, 0.1603], ["Si", 0.0, 0.8333, 0.1603], ["Si", 0.0, 0.3333, 0.1603], ["C", 1.0, 0.5, 0.1735], ["C", 0.1667, 0.8333, 0.1735], ["C", 0.0, 0.0, 0.1735], ["C", 0.1667, 0.3333, 0.1735], ["C", 0.3333, 0.6667, 0.1735], ["C", 0.3333, 0.1667, 0.1735], ["C", 0.5, 0.5, 0.1735], ["C", 0.6667, 0.8333, 0.1735], ["C", 0.5, 1.0, 0.1735], ["C", 0.6667, 0.3333, 0.1735], ["C", 0.8333, 0.6667, 0.1735], ["C", 0.8333, 0.1667, 0.1735], ["Si", 1.0, 0.5, 0.2137], ["Si", 0.1667, 0.8333, 0.2137], ["Si", 0.0, 0.0, 0.2137], ["Si", 0.1667, 0.3333, 0.2137], ["Si", 0.3333, 0.6667, 0.2137], ["Si", 0.3333, 0.1667, 0.2137], ["Si", 0.5, 0.5, 0.2137], ["Si", 0.6667, 0.8333, 0.2137], ["Si", 0.5, 1.0, 0.2137], ["Si", 0.6667, 0.3333, 0.2137], ["Si", 0.8333, 0.6667, 0.2137], ["Si", 0.8333, 0.1667, 0.2137], ["C", 0.1667, 0.6667, 0.2271], ["C", 0.3333, 0.0, 0.2271], ["C", 0.1667, 0.1667, 0.2271], ["C", 0.3333, 0.5, 0.2271], ["C", 0.5, 0.8333, 0.2271], ["C", 0.5, 0.3333, 0.2271], ["C", 0.6667, 0.6667, 0.2271], ["C", 0.8333, 0.0, 0.2271], ["C", 0.6667, 0.1667, 0.2271], ["C", 0.8333, 0.5, 0.2271], ["C", 0.0, 0.8333, 0.2271], ["C", 0.0, 0.3333, 0.2271], ["H", 0.1667, 0.6667, 0.2498], ["H", 0.3333, 0.0, 0.2498], ["H", 0.1667, 0.1667, 0.2498], ["H", 0.3333, 0.5, 0.2498], ["H", 0.5, 0.8333, 0.2498], ["H", 0.5, 0.3333, 0.2498], ["H", 0.6667, 0.6667, 0.2498], ["H", 0.8333, 0.0, 0.2498], ["H", 0.6667, 0.1667, 0.2498], ["H", 0.8333, 0.5, 0.2498], ["H", 0.0, 0.8333, 0.2498], ["H", 0.0, 0.3333, 0.2498], ["O", 0.841, 0.1874, 0.9669], ["O", 0.8057, 0.514, 0.8277], ["O", 0.4335, 0.4435, 0.6157], ["O", 0.9372, 0.2823, 0.7566], ["P", 0.8366, 0.9129, 0.946], ["O", 0.2809, 0.2722, 0.6572], ["O", 0.8591, 0.0941, 0.7966], ["O", 0.1717, 0.4419, 0.6508], ["P", 0.5183, 0.0141, 0.9337], ["P", 0.3017, 0.2989, 0.6257], ["P", 0.2484, 0.6704, 0.8783], ["O", 0.3778, 0.3061, 0.8179], ["O", 0.3747, 0.2972, 0.7071], ["P", 0.4714, 0.6028, 0.859], ["P", 0.8311, 0.197, 0.7826], ["O", 0.3212, 0.4472, 0.8611], ["O", 0.9582, 0.5005, 0.7327], ["O", 0.6993, 0.8432, 0.6164], ["O", 0.0313, 0.9351, 0.882], ["O", 0.3172, 0.1039, 0.8692], ["O", 0.8108, 0.4809, 0.662], ["O", 0.7018, 0.8774, 0.9656], ["O", 0.9146, 0.317, 0.661], ["O", 0.6734, 0.6085, 0.6456], ["P", 0.0465, 0.4695, 0.6493], ["O", 0.518, 0.0257, 0.9664], ["O", 0.1533, 0.4375, 0.7244], ["O", 0.3616, 0.5601, 0.7753], ["O", 0.9969, 0.4786, 0.6179], ["O", 0.2324, 0.611, 0.9115], ["O", 0.6921, 0.3605, 0.9674], ["O", 0.4263, 0.522, 0.6752], ["P", 0.1839, 0.035, 0.8854], ["O", 0.842, 0.1738, 0.6165], ["O", 0.1, 0.6093, 0.665], ["O", 0.4022, 0.7267, 0.7052], ["O", 0.4976, 0.9937, 0.6167], ["O", 0.368, 0.0841, 0.7896], ["O", 0.9603, 0.5019, 0.9649], ["P", 0.8195, 0.1606, 0.6493], ["O", 0.1173, 0.5296, 0.7732], ["O", 0.9618, 0.844, 0.6576], ["P", 0.4112, 0.3754, 0.6806], ["P", 0.6322, 0.1567, 0.7365], ["O", 0.603, 0.3058, 0.7979], ["O", 0.3867, 0.8566, 0.928], ["O", 0.7922, 0.7931, 0.9258], ["O", 0.3864, 0.9684, 0.6648], ["O", 0.0565, 0.2587, 0.853], ["O", 0.5389, 0.8519, 0.6559], ["O", 0.884, 0.7001, 0.6131], ["O", 0.5654, 0.7847, 0.7501], ["O", 0.2147, 0.0926, 0.9183], ["O", 0.3434, 0.1793, 0.9639], ["P", 0.8209, 0.5029, 0.9537], ["O", 0.616, 0.5953, 0.7789], ["O", 0.8308, 0.6391, 0.9687], ["O", 0.297, 0.7234, 0.8064], ["P", 0.1694, 0.4057, 0.848], ["O", 0.0088, 0.9789, 0.613], ["P", 0.5201, 0.625, 0.7623], ["P", 0.3411, 0.104, 0.756], ["O", 0.2187, 0.7878, 0.8762], ["O", 0.1949, 0.4494, 0.8152], ["O", 0.4092, 0.2759, 0.763], ["O", 0.3018, 0.6503, 0.9631], ["O", 0.6611, 0.127, 0.6549], ["O", 0.8506, 0.0512, 0.6614], ["O", 0.961, 0.9442, 0.9674], ["P", 0.767, 0.4239, 0.8029], ["O", 0.4867, 0.5663, 0.7305], ["O", 0.6767, 0.0975, 0.7136], ["O", 0.6586, 0.3882, 0.6175], ["O", 0.5633, 0.5919, 0.8823], ["O", 0.6642, 0.7821, 0.6994], ["O", 0.464, 0.0898, 0.7395], ["P", 0.3594, 0.6988, 0.9326], ["O", 0.6896, 0.3254, 0.7348], ["O", 0.1993, 0.0144, 0.7443], ["O", 0.3222, 0.1748, 0.6136], ["O", 0.4447, 0.3405, 0.9202], ["P", 0.0538, 0.4374, 0.7451], ["O", 0.4887, 0.6871, 0.927], ["Sc", 0.6014, 0.5712, 0.9228], ["O", 0.6769, 0.133, 0.7674], ["P", 0.8079, 0.4906, 0.74], ["O", 0.145, 0.8474, 0.617], ["O", 0.8376, 0.3212, 0.8023], ["O", 0.3346, 0.6694, 0.6183], ["P", 0.0026, 0.8428, 0.6279], ["O", 0.5379, 0.3615, 0.6647], ["P", 0.5304, 0.7235, 0.7171], ["Sc", 0.7328, 0.8184, 0.6578], ["O", 0.1654, 0.2898, 0.6124], ["O", 0.9087, 0.0664, 0.9314], ["P", 0.4362, 0.2552, 0.7961], ["O", 0.8174, 0.5063, 0.7735], ["O", 0.7838, 0.5094, 0.9238], ["O", 0.7821, 0.5915, 0.7245], ["O", 0.5232, 0.6457, 0.8303], ["P", 0.684, 0.4731, 0.6487], ["P", 0.5093, 0.9755, 0.6499], ["P", 0.3704, 0.1923, 0.9316], ["O", 0.9866, 0.3278, 0.9219], ["P", 0.9635, 0.2259, 0.9442], ["O", 0.6525, 0.0471, 0.9201], ["P", 0.2538, 0.5832, 0.7943], ["Sc", 0.3257, 0.648, 0.6636], ["O", 0.4062, 0.7059, 0.8706], ["O", 0.1402, 0.5275, 0.862], ["O", 0.4572, 0.1145, 0.9237], ["O", 0.5294, 0.5215, 0.9639], ["O", 0.105, 0.2745, 0.9638], ["O", 0.1774, 0.8477, 0.965]]}, "definitions": "The barrier for holes is the channel's valence edge less the insulator's, and that for electrons is the insulator's conduction edge less the channel's. By our own rule, the glass's valence edge passes over one filled level for every 20 anions, which in oxides usually puts it 0.2 to 0.7 eV under the highest, and with nitrogen can put it further. Its conduction edge passes over up to as many empty levels that are spread over fewer than ten atoms.", "run_times": ["r²SCAN and HSE06 on the channel's crystal (8 atoms): 8 s on 16 vCPUs (Intel Xeon).", "melt, quench and vibrations of the glass with PET-MAD, 6 runs (109 atoms): 1,900 to 3,343 s each on 4 vCPUs (AMD EPYC).", "r²SCAN relaxation of the glass in the DFT code, 5 runs (109 atoms): 352 to 1,828 s each on 16 vCPUs (AMD EPYC, Intel Xeon).", "levels of the glass in the DFT code, once with HSE06 and twice with dielectric-dependent PBE0, 5 runs (109 atoms): 217 to 313 s each on 16 vCPUs (AMD EPYC).", "r²SCAN relaxation of the glass in the DFT code, with no result: 1,020 s on 16 vCPUs (AMD EPYC).", "melt and quench of the insulator on the channel with PET-MAD, 10 runs (282 atoms): 973 to 2,030 s each on 16 vCPUs (AMD EPYC, Intel Xeon).", "r²SCAN relaxation of the stack in the DFT code, 10 runs (378 atoms): 335 to 942 s each on 16 vCPUs (AMD EPYC, Intel Xeon)."]}